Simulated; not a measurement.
{"formula": "Y2ON", "space_group": "C2/c", "property": "plasma frequency and Fermi velocity", "method": {"name": "r²SCAN", "program": "The DFT code and BoltzTraP2 26.3.1", "known_error": "In our tests on 28 metals, its plasma frequencies missed the measured ones by 13% in the median and were mostly too high, most of all in the magnets Fe and FeSn, at 1.7 and 2.6 times the measured."}, "notes": ["BoltzTraP2 interpolated the bands from 5584 irreducible k-points. The sums over the Fermi surface are at 300 K, without spin–orbit coupling. The plasma frequency is Drude's, unscreened. All electrons are taken to have one mean free path λ, which isn't calculated. Correlations that make electrons heavier are left out."], "structure": {"cell": {"a": 6.845, "b": 13.691, "c": 5.931, "beta": 125.22}, "sites": [["Y", "8f", 0.2404, 0.0625, 0.2422], ["Y", "8f", 0.2458, 0.1875, 0.7417], ["O", "4e", 0, 0.4366, 0.25], ["O", "4e", 0, 0.6883, 0.25], ["N", "4e", 0, 0.1873, 0.25], ["N", "4e", 0, 0.9378, 0.25]], "relaxed_in": "r²SCAN", "starting_structure": "a calculated one from the Alexandria database"}, "values": {"plasma_frequency_eV": 5.43, "rms_fermi_velocity_1e5_m_per_s": 8.45, "resistivity_times_mean_free_path_1e-16_ohm_m2": 14.5, "lowest_plasma_frequency_eV": 5.13, "highest_plasma_frequency_eV": 5.64, "resistivity_times_mean_free_path_along_best_axis_1e-16_ohm_m2": 13.7, "resistivity_times_mean_free_path_along_worst_axis_1e-16_ohm_m2": 16.0}, "ground_state": {"method": "r²SCAN", "program": "dft", "energy_above_hull_meV_per_atom": 30, "magnetic_order": "none"}, "notes_on_the_results": {"notes": ["The plasma frequency is 5.64 eV along b, 5.50 at 4° from [10−1] and 5.13 at 14° from [101], with a root mean square of 5.43. On their own k-mesh, these sums have 0.22 states per eV and atom at the Fermi level.", "The resistivity times λ is 13.7 × 10⁻¹⁶ Ω m² along b, 14.1 at 4° from [10−1] and 16.0 at 14° from [101], with a harmonic mean of 14.5."]}, "run_times": {"this_property": ["r²SCAN single point with band energies, 12 runs (16 atoms, 192 k-points): from 13 s (bands at 124 k-points) to 72 s (bands at 1,862 k-points) on 16 vCPUs (AMD EPYC), summing to 7.0 min.", "BoltzTraP2, band interpolation and Boltzmann transport, 4 runs (16 atoms, 6 bands): from 9 s (275 irreducible k-points) to 28 s (2,050 irreducible k-points) on 4 vCPUs (AMD EPYC), summing to 59 s.", "BoltzTraP2, band interpolation and Boltzmann transport (16 atoms, 6 bands, 5,584 irreducible k-points): 79 s on 32 vCPUs (AMD EPYC).", "Together these used 2.6 vCPU-hours."]}}